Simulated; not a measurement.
{"formula": "Ni2Mo3O8", "space_group": "P6_3mc", "property": "the gap and the moments in a hybrid functional", "method": {"name": "a hybrid functional, starting from the crystal as relaxed in r²SCAN+U (U = 2.4 eV on Ni and 2.7 eV on Mo)", "program": "dft", "settings": {"hybrid": "PBE0"}, "run_in": "PBE0", "as_run": ["The DFT code calculated the crystal as relaxed in r²SCAN+U, with no atom moved and in its magnetic order, in PBE0, which has 25% exact exchange at every range, with the rest of exchange and correlation from PBE."], "in_general": "Bands and any moments are made self-consistent in the hybrid from the ground state's magnetic order, with atoms held and without spin–orbit coupling. The less a crystal screens, the more exact exchange it needs. In our tests against 125 nonmagnetic solids' measured gaps, HSE06 was mostly nearer where PBE0 gave under 5 eV, which averaged 0.5 too wide. PBE0 was nearer above. Beyond 6.5 eV both fell short. The DFT code gives the levels and the moments, and our own scripts find the band edges among them."}, "notes": ["The DFT code calculated the crystal as relaxed in r²SCAN+U, with no atom moved and in its magnetic order, in PBE0, which has 25% exact exchange at every range, with the rest of exchange and correlation from PBE."], "structure": {"cell": {"a": 5.745, "c": 9.937}, "sites": [["Ni", "2b", "1/3", "2/3", 0], ["Ni", "2b", "1/3", "2/3", 0.438], ["Mo", "6c", 0.1455, 0.8545, 0.7007], ["O", "2a", 0, 0, 0.0584], ["O", "2b", "1/3", "2/3", 0.8027], ["O", "6c", 0.1691, 0.8309, 0.3165], ["O", "6c", 0.4886, 0.5114, 0.5843]], "relaxed_in": "r²SCAN+U (U = 2.4 eV on Ni and 2.7 eV on Mo)", "starting_structure": "a calculated one from the Materials Cloud three-dimensional crystals database, as copied in the data set Massive Atomic Diversity"}, "values": {"band_gap_by_PBE0_in_eV": 3.53}, "notes_on_the_results": {"notes": ["Band gap (PBE0): 3.53 eV, from the top of the valence bands at M in the minority spin to the bottom of the conduction bands at M in the other. The least direct gap within one spin is 3.57 eV, at M. r²SCAN+U's own gap is 2.25 eV, from M to K, and its least direct gap within one spin is 2.28 eV.", "Moments in PBE0: Ni1 1.69 (1.67 before), Ni2 1.72 (1.70 before) μB, with a net moment of 4.00 μB per formula unit."]}, "run_times": {"this_calculation": ["PBE0 single point with band energies (26 atoms, 48 k-points, bands at 4 k-points, spin-polarised): 7.0 min on 16 vCPUs (Intel Xeon)."]}}